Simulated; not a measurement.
{"formula": "Na3Mn2SbO6", "space_group": "C2/m", "property": "band gap", "method": {"name": "HSE06, without phonons or spin–orbit coupling, but for the values that name the coupling", "program": "dft", "known_error": "In our tests on eight chalcogenides of divalent manganese, HSE06 missed the measured gap by 0.3 eV on average, and was about 1 eV too narrow in the one oxide."}, "notes": ["Excitations within a partly filled d shell can absorb light far below this gap.", "That is with the moments along c, and is only an estimate, since a magnet's band edges may be other states in the two methods.", "The remaining notes are on the crystal's structure and ground state.", "r²SCAN+U can choose the wrong magnetic order, or give one to a crystal that really has none."], "structure": {"cell": {"a": 5.502, "b": 9.498, "c": 5.689, "beta": 109.13}, "sites": [["Na", "2a", 0, 0, 0], ["Na", "4g", 0, 0.3285, 0], ["Mn", "4h", 0, 0.1663, 0.5], ["Sb", "2d", 0, 0.5, 0.5], ["O", "4i", 0.2651, 0, 0.7063], ["O", "8j", 0.2224, 0.3471, 0.7102]], "relaxed_in": "r²SCAN+U (U = 1.7 eV on Mn)", "starting_structure": "a measured one from the Crystallography Open Database"}, "values": {"band_gap_eV": 2.73, "gap_type": "direct", "valence_top_at": "Γ", "conduction_bottom_at": "Γ", "least_direct_gap_eV": 2.73, "band_gap_with_spin_orbit_eV": 2.73, "sizes_of_the_largest_moments_within_atomic_spheres_μB": {"Mn": 4.27}}, "ground_state": {"method": "r²SCAN+U", "program": "dft", "energy_above_hull_meV_per_atom": 0, "band_gap_eV": 1.81, "band_gap_with_spin_orbit_eV": 1.81, "magnetic_order": "antiferromagnetic"}, "notes_on_the_results": {"notes": ["Spin–orbit coupling doesn't change the gap in r²SCAN+U on this structure, and so is taken not to change HSE06's."]}, "run_times": {"this_property": ["HSE06 single point with band energies (12 atoms, 63 k-points, bands at 6 k-points, spin-polarised): 53 s on 16 vCPUs (AMD EPYC)."]}}